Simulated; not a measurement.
{"formula": "Zr6RuGe2", "space_group": "P-62m", "property": "optical response and colour of a metal", "method": {"name": "r²SCAN", "program": "dft", "known_error": "In our tests on 21 metals, its reflectance near 633 nm missed the measured one by 4 percentage points in the median, but by 19 to 28 in copper, TiN and AuAl₂, and in an earlier test by 38 in VN."}, "notes": ["The spectrum is that of independent particles, without local fields or spin–orbit coupling. The free electrons' damping isn't calculated, but taken as 0.1 eV. The transitions between bands are smeared by 0.1 eV, and their lifetimes, which would smooth peaks and dips, are left out.", "A reflectance is a flat surface's at normal incidence, and the colour is that of its mirror reflection in daylight. They and ε are means over polarisations. The film is free-standing and has that mean ε, and the sunlight is AM1.5G. The sphere is far smaller than the wavelength, and a value for a range is a mean over photon energy.", "The lowest plasmon is taken as the first energy at which ε₁ rises through zero with an ε₂ under 2, or under 5 if that zero is sharp. The strongest peak of energy loss can lie far higher. Over 8 eV ε₁ often grazes zero, so the plasmon can be many eV wide, and another zero could have counted. Its energy hasn't been tested against measurement."], "structure": {"cell": {"a": 7.614, "c": 3.599}, "sites": [["Zr", "3f", 0.4123, 0, 0], ["Zr", "3g", 0.7446, 0, 0.5], ["Ru", "1a", 0, 0, 0], ["Ge", "2d", "1/3", "2/3", 0.5]], "relaxed_in": "r²SCAN", "starting_structure": "a calculated one from the Alexandria database"}, "values": {"unscreened_plasma_energy_of_free_electrons_eV": 3.14, "least_unscreened_plasma_energy_over_polarisations_eV": 2.6, "polarisation_of_plasmon_and_onset": "along c", "lowest_plasmon_eV": 17.5, "interband_onset_eV": null, "reflectance_percent": {"450 nm": 50, "550 nm": 52, "633 nm": 53, "650 nm": 55}, "permittivity_at_633_nm": {"ε1": -1.2, "ε2": 18}, "interband_ε2": {"0.5 eV": 94, "0.75 eV": 59, "1 eV": 41, "1.25 eV": 28, "1.5 eV": 26, "2 eV": 17, "3 eV": 15, "5 eV": 11}, "plasmonic_quality_−ε1/ε2_at_633_nm": 0.07, "colour_CIELAB": {"L*": 77, "a*": -1, "b*": 1, "C*": 1}, "sunlight_absorbed_by_an_opaque_piece_percent": 41, "daylight_through_a_10_nm_film_percent": 24, "width_of_hyperbolic_range_eV": 0.0, "absorption_of_a_small_sphere_in_water_um2_per_um3": {"400 to 700 nm": 15, "700 to 1350 nm": 5.0}, "mean_interband_ε2_from_800_to_2500_nm": 45}, "ground_state": {"method": "r²SCAN", "program": "dft", "energy_above_hull_meV_per_atom": 84, "magnetic_order": "none"}, "notes_on_the_results": {"notes": ["The free electrons' plasma energy is 3.14 eV (2.6 across c and 4.0 along c). The plasmon is given for light polarised along c, where the crystal conducts best. That polarisation's ε₁ first rises through zero at 2.03 eV, but with an ε₂ of 18 that is too damped to count as a plasmon. The lowest zero that is sharp, or has little loss, is the plasmon at 17.50 eV.", "For light polarised along c, the ε₂ of the transitions between bands is already over 1 at 0.3 eV, the lowest energy that is looked at, so no onset is given. A clear window, in which it stays under 1 just above the plasmon, is looked for only where the plasmon lies under 5 eV.", "The absorption of a small sphere of it in water has no strong, clear peak between 0.5 and 5 eV, but rises to 48 μm² per μm³ by 5 eV. The sphere's plasmon needs ε₁ near −3.5 and a small ε₂.", "From 2.11 eV to 2.94 eV, ε₁ is negative for one polarisation and positive for another, and that is the widest of several such stretches. But to count as hyperbolic it has to be larger in size than ε₂ in both, and no such range is 0.05 eV wide. Within that stretch it comes nearest at 2.28 eV, where ε is 3.5 + 18i across c and −3.9 + 20i along c."]}, "run_times": {"this_property": ["r²SCAN single point with independent-particle optics (9 atoms, 432 k-points, 149 bands, k·p interpolation between the k-points): 87 s on 4 vCPUs (AMD EPYC)."]}}